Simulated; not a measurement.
{"material": "amorphous SiO₂/largely crystalline HfO₂ with an oxide layer of 75% Zr and 25% Ta", "family": "dipole layers between amorphous silica and largely crystalline hafnia", "design": {"dopant": "Zr", "codopant": "Ta", "share": 25}, "added_cations_1e14_per_cm2": {"Ta": 1.81, "Zr": 5.44}, "method": "Learned potentials made this structure. NEP89 quenched the two films, and PET-MAD relaxed them, and then, with every mass set to 25 u, melted the middle of the stack at 5000 K, held it at 3200 K for 4.5 ps, cooled it to 1400 K in 9 ps and then to 100 K, and relaxed it. r²SCAN at 500 eV (PAW, Γ point, dipole correction) then relaxed it for up to 12 steps, towards 0.12 eV/Å. Atoms tagged 0 stayed where the potentials put them, and those tagged 2 moved as one body. The undoped stacks' and crystalline oxides' values were calculated beforehand in the DFT code, with the same PAW files. A threshold shift is the vacuum step of a blank, which is the same stack with a layer of HfO₂, less this stack's.", "check_against_measurements": "This method missed its check: for six elements, differences between mean shifts were 0.32 V off, where 0.25 was allowed and predicting no change gives 0.44. That supports a large change's direction, and not its size. The other quantities are unchecked. No measured shift was compared for Zr.", "limits": "There is no silicon channel, gate metal or fixed charge, and the layer was put at the interface by hand. The potentials have no explicit long-range electrostatics. PET-MAD's energies favour large dipoles more than r²SCAN's do, so it probably exaggerates differences between layers. The slab's free faces can set its gap. The melt's height is fixed by an assumed volume for each oxide, which the added thickness mostly repeats.", "note": "This is one small glass. Its step scatters from glass to glass by 0.6 to 1.2 V, depending on the layer, so only the mean of many is a prediction. A state's shares are as the DFT code divides it among the atoms, and another division would give other shares.", "zero_of_the_shifts": "The blank only adds HfO₂ to HfO₂, which should shift nothing, yet its vacuum step lies 0.26 ± 0.05 V from that of the stack with no layer, for an unknown cause. So the zero of these shifts is unsure by about that much, and those from the blank were mostly more negative than the measured ones. This layer's mean shift is negative from the blank and positive from the stack with no layer, so the calculation doesn't show which way it moves a threshold.", "threshold_shift_of_all_cells_V": {"mean": -0.126, "standard_error": 0.059, "cells": 127, "mean_from_the_stack_with_no_layer": 0.139}, "r2SCAN": {"vacuum_step_hafnia_less_silica_eV": -0.998, "slab_gap_eV": 4.036, "highest_filled_state_shares": {"O": 0.95, "Si": 0.04, "Hf": 0.0, "Zr": 0.01, "Ta": 0.0}, "lowest_empty_state_shares": {"O": 0.33, "Si": 0.0, "Hf": 0.1, "Zr": 0.08, "Ta": 0.49}, "threshold_shift_V": 0.114, "largest_force_left_eV_per_angstrom": 0.056, "dopants": {"Ta": {"effective_coordination_number": 4.78, "oxygen_bond_angstrom": 1.934, "share_of_its_oxygens_on_Si": 0.0, "share_of_its_oxygens_on_Hf": 0.7}, "Zr": {"effective_coordination_number": 4.61, "oxygen_bond_angstrom": 2.047, "share_of_its_oxygens_on_Si": 0.23, "share_of_its_oxygens_on_Hf": 0.58}}, "Si_O_Si_bridges": 43, "oxygens_on_one_Si": 9, "O_O_bonds": 0}, "structure_from_the_learned_potentials": {"cell_angstrom": [10.5, 10.5, 29.0], "elements": "O Si O O O O Si O O O Si O O Si O O Si Si Si O O Si O O O Si Si O Si O O O Si O O Si Si O O Si O Si O Si O O O O Si Si O O Si O O Si O O Si O O O O O O O Si O O O Si O O O Hf O O O O O Hf O O Hf O O Hf O O O Hf O O O Hf O O O Hf O Hf O O O O O O O O O O O Hf O O Hf Hf Hf O O Hf O O Hf Hf Hf Hf Hf Hf Hf O O O Hf Hf Hf O O O O O O Hf O O O Zr O O Zr Zr Zr O O Ta O O Zr O Ta Zr O O O O O O O O", "tags": "0100100010110011011101001011001101001001100010000001001000010111011011111122122211121122122121122121112221121222221121222221212221111111211112121111111111111111111111111", "positions_angstrom": [[7.891, 5.193, 6.19], [9.375, 1.799, 10.216], [6.822, 0.282, 7.92], [1.609, 0.13, 7.871], [1.776, 1.427, 10.149], [0.536, 1.276, 5.749], [8.693, 3.921, 6.854], [8.406, 7.182, 7.892], [10.142, 8.679, 15.479], [0.491, 7.145, 7.784], [8.874, 4.679, 9.98], [7.837, 1.723, 9.723], [2.058, 3.404, 5.24], [9.74, 7.282, 8.83], [9.726, 6.084, 9.936], [6.914, 8.737, 9.817], [4.563, 2.6, 8.129], [2.056, 7.485, 11.505], [2.357, 3.218, 13.547], [7.406, 5.004, 10.568], [5.439, 8.671, 7.623], [10.083, 9.382, 11.01], [3.94, 5.146, 5.102], [1.858, 6.798, 5.511], [3.516, 7.395, 12.081], [4.308, 0.776, 5.8], [0.532, 5.774, 13.506], [1.06, 8.86, 11.483], [6.03, 9.64, 8.774], [7.02, 7.79, 5.717], [5.935, 2.03, 11.919], [3.774, 0.805, 11.714], [7.302, 1.797, 8.186], [9.868, 8.75, 9.511], [4.41, 7.724, 5.356], [0.564, 7.515, 6.188], [7.195, 8.771, 11.446], [9.622, 7.086, 5.56], [4.414, 2.258, 5.052], [3.072, 2.015, 10.882], [9.85, 0.526, 11.12], [1.221, 1.483, 8.673], [6.127, 2.892, 8.227], [3.434, 6.524, 5.838], [1.192, 4.316, 13.729], [3.928, 3.719, 7.174], [5.436, 10.142, 5.443], [4.317, 1.161, 7.392], [8.194, 6.815, 6.311], [3.628, 3.622, 5.585], [8.135, 2.38, 6.902], [2.265, 7.115, 9.802], [0.884, 2.815, 6.17], [3.536, 6.479, 7.447], [10.124, 1.555, 8.807], [1.424, 10.497, 6.249], [8.848, 4.271, 8.415], [2.868, 0.084, 5.512], [5.616, 8.594, 6.007], [9.568, 3.359, 10.737], [0.703, 9.109, 5.93], [6.671, 7.392, 12.08], [2.595, 3.133, 11.916], [5.194, 0.087, 9.811], [10.112, 3.799, 6.081], [3.932, 2.657, 9.633], [3.476, 6.463, 9.037], [1.507, 2.741, 7.686], [4.66, 5.792, 9.788], [5.867, 8.954, 16.918], [5.362, 0.589, 11.384], [1.013, 6.368, 12.084], [3.47, 3.139, 19.293], [10.19, 0.828, 20.376], [10.109, 0.628, 22.419], [8.362, 10.012, 22.132], [1.457, 4.767, 19.007], [6.61, 9.69, 23.944], [8.36, 7.288, 21.94], [8.357, 2.039, 21.933], [9.888, 4.939, 18.155], [5.132, 4.388, 17.453], [1.84, 1.89, 14.311], [4.859, 8.542, 23.521], [10.039, 6.065, 20.276], [9.838, 1.314, 16.198], [1.358, 8.544, 23.525], [1.358, 4.766, 22.135], [3.109, 0.84, 16.781], [4.858, 10.013, 22.129], [8.358, 3.29, 23.519], [6.411, 3.124, 19.839], [8.359, 4.763, 22.132], [2.59, 8.609, 19.488], [8.564, 7.541, 19.812], [3.11, 1.997, 23.888], [3.113, 7.248, 23.897], [4.804, 9.987, 19.161], [6.609, 5.877, 22.423], [5.89, 1.241, 17.588], [7.794, 1.915, 16.569], [1.91, 3.589, 16.595], [4.856, 4.765, 22.133], [6.606, 7.249, 23.892], [6.608, 1.998, 23.886], [3.245, 6.296, 20.298], [9.982, 3.441, 19.703], [4.855, 7.29, 21.937], [1.165, 1.603, 18.443], [4.856, 2.039, 21.932], [10.105, 1.996, 23.891], [1.358, 10.014, 22.132], [3.108, 0.628, 22.417], [1.355, 7.292, 21.942], [8.54, 8.779, 18.045], [8.374, 2.179, 19.818], [8.36, 8.542, 23.523], [4.619, 7.994, 19.947], [3.107, 9.69, 23.945], [1.355, 2.041, 21.935], [4.857, 3.29, 23.518], [10.11, 9.688, 23.948], [10.106, 7.246, 23.901], [1.367, 6.94, 19.765], [10.108, 5.88, 22.426], [1.464, 2.797, 19.926], [1.357, 3.292, 23.521], [6.61, 0.626, 22.417], [3.107, 5.88, 22.425], [5.65, 2.827, 13.726], [9.392, 5.69, 13.58], [0.81, 9.741, 17.453], [6.717, 0.735, 20.288], [4.73, 0.057, 16.175], [4.815, 1.583, 19.681], [6.826, 9.97, 18.536], [6.608, 4.438, 23.946], [6.602, 5.992, 20.386], [7.288, 3.212, 15.067], [5.157, 6.912, 18.329], [3.616, 8.686, 15.815], [10.108, 4.437, 23.948], [1.178, 10.188, 19.436], [3.107, 4.438, 23.948], [10.44, 8.567, 19.899], [8.131, 3.431, 18.009], [1.422, 1.718, 16.276], [8.431, 0.838, 18.336], [3.864, 3.576, 14.072], [3.164, 4.554, 17.721], [1.5, 7.793, 16.215], [6.548, 4.83, 18.783], [1.16, 6.697, 14.696], [8.766, 8.856, 11.826], [4.931, 7.318, 16.484], [6.292, 9.964, 12.081], [0.635, 6.793, 17.755], [7.923, 5.224, 14.822], [6.314, 6.447, 15.558], [9.441, 9.835, 16.686], [5.868, 5.76, 11.539], [8.259, 6.07, 18.429], [7.732, 10.463, 16.034], [6.335, 4.74, 13.188], [2.871, 0.858, 20.321], [6.742, 8.514, 19.941], [3.183, 6.381, 16.696], [5.389, 1.116, 14.712], [9.27, 4.928, 16.222]]}, "structure_after_r2SCAN": {"cell_angstrom": [10.5, 10.5, 29.0], "elements": "O Si O O O O Si O O O Si O O Si O O Si Si Si O O Si O O O Si Si O Si O O O Si O O Si Si O O Si O Si O Si O O O O Si Si O O Si O O Si O O Si O O O O O O O Si O O O Si O O O Hf O O O O O Hf O O Hf O O Hf O O O Hf O O O Hf O O O Hf O Hf O O O O O O O O O O O Hf O O Hf Hf Hf O O Hf O O Hf Hf Hf Hf Hf Hf Hf O O O Hf Hf Hf O O O O O O Hf O O O Zr O O Zr Zr Zr O O Ta O O Zr O Ta Zr O O O O O O O O", "tags": "0100100010110011011101001011001101001001100010000001001000010111011011111122122211121122122121122121112221121222221121222221212221111111211112121111111111111111111111111", "positions_angstrom": [[7.891, 5.193, 6.19], [9.366, 1.823, 10.232], [6.822, 0.282, 7.92], [1.609, 0.13, 7.871], [1.808, 1.369, 10.135], [0.536, 1.276, 5.749], [8.693, 3.921, 6.854], [8.406, 7.182, 7.892], [10.1, 8.707, 15.252], [0.491, 7.145, 7.784], [8.79, 4.719, 9.979], [7.839, 1.682, 9.719], [2.058, 3.404, 5.24], [9.74, 7.282, 8.83], [9.699, 6.094, 9.937], [6.939, 8.756, 9.82], [4.563, 2.6, 8.129], [2.145, 7.492, 11.414], [2.326, 3.25, 13.446], [7.325, 5.116, 10.519], [5.439, 8.671, 7.623], [10.152, 9.396, 11.004], [3.94, 5.146, 5.102], [1.858, 6.798, 5.511], [3.663, 7.337, 11.891], [4.308, 0.776, 5.8], [0.547, 5.806, 13.373], [1.139, 8.864, 11.481], [6.03, 9.64, 8.774], [7.02, 7.79, 5.717], [5.95, 2.11, 11.816], [3.815, 0.843, 11.719], [7.302, 1.797, 8.186], [9.916, 8.749, 9.514], [4.41, 7.724, 5.356], [0.564, 7.515, 6.188], [7.249, 8.826, 11.447], [9.622, 7.086, 5.56], [4.414, 2.258, 5.052], [3.081, 2.013, 10.856], [9.898, 0.543, 11.11], [1.221, 1.483, 8.673], [6.127, 2.892, 8.227], [3.434, 6.524, 5.838], [1.152, 4.335, 13.634], [3.928, 3.719, 7.174], [5.436, 10.142, 5.443], [4.317, 1.161, 7.392], [8.194, 6.815, 6.311], [3.628, 3.622, 5.585], [8.135, 2.38, 6.902], [2.291, 7.19, 9.732], [0.884, 2.815, 6.17], [3.536, 6.479, 7.447], [10.131, 1.607, 8.826], [1.424, 10.497, 6.249], [8.848, 4.271, 8.415], [2.868, 0.084, 5.512], [5.616, 8.594, 6.007], [9.464, 3.389, 10.757], [0.703, 9.109, 5.93], [6.7, 7.485, 12.128], [2.588, 3.183, 11.82], [5.168, 0.066, 9.805], [10.112, 3.799, 6.081], [3.935, 2.647, 9.618], [3.473, 6.446, 9.016], [1.507, 2.741, 7.686], [4.61, 5.685, 9.738], [5.832, 8.998, 16.743], [5.4, 0.645, 11.346], [1.148, 6.34, 11.966], [3.453, 3.18, 19.022], [10.222, 0.934, 20.139], [10.124, 0.713, 22.184], [8.376, 10.097, 21.898], [1.472, 4.832, 18.777], [6.624, 9.775, 23.709], [8.375, 7.373, 21.705], [8.372, 2.123, 21.698], [9.91, 5.008, 17.898], [5.102, 4.495, 17.179], [1.804, 1.878, 14.115], [4.873, 8.627, 23.286], [10.048, 6.132, 20.043], [9.783, 1.34, 15.949], [1.372, 8.629, 23.29], [1.372, 4.85, 21.9], [3.105, 0.902, 16.585], [4.873, 10.098, 21.895], [8.373, 3.374, 23.284], [6.38, 3.2, 19.571], [8.374, 4.848, 21.898], [2.586, 8.672, 19.197], [8.544, 7.577, 19.576], [3.124, 2.082, 23.654], [3.128, 7.333, 23.662], [4.801, 10.057, 18.943], [6.623, 5.962, 22.189], [5.88, 1.297, 17.388], [7.764, 1.967, 16.332], [1.809, 3.613, 16.372], [4.871, 4.85, 21.899], [6.62, 7.334, 23.657], [6.622, 2.082, 23.652], [3.25, 6.382, 20.076], [9.972, 3.507, 19.43], [4.869, 7.374, 21.702], [1.144, 1.653, 18.204], [4.871, 2.123, 21.698], [10.12, 2.081, 23.657], [1.373, 10.098, 21.897], [3.123, 0.713, 22.183], [1.37, 7.376, 21.708], [8.536, 8.825, 17.836], [8.363, 2.249, 19.567], [8.375, 8.626, 23.288], [4.613, 8.082, 19.728], [3.122, 9.775, 23.71], [1.37, 2.126, 21.7], [4.872, 3.374, 23.284], [10.125, 9.773, 23.713], [10.12, 7.331, 23.666], [1.372, 7.004, 19.534], [10.123, 5.964, 22.192], [1.439, 2.844, 19.693], [1.371, 3.376, 23.286], [6.625, 0.711, 22.182], [3.122, 5.964, 22.191], [5.623, 2.932, 13.602], [9.411, 5.755, 13.355], [0.799, 9.808, 17.187], [6.727, 0.814, 20.055], [4.714, 0.101, 15.989], [4.817, 1.657, 19.437], [6.83, 10.026, 18.324], [6.622, 4.522, 23.712], [6.672, 6.046, 20.144], [7.302, 3.298, 14.844], [5.178, 6.96, 18.154], [3.616, 8.727, 15.612], [10.122, 4.522, 23.714], [1.178, 10.242, 19.194], [3.121, 4.522, 23.714], [10.446, 8.639, 19.662], [8.094, 3.47, 17.753], [1.372, 1.714, 16.081], [8.437, 0.892, 18.106], [3.813, 3.621, 14.007], [3.124, 4.567, 17.457], [1.505, 7.884, 16.043], [6.54, 4.906, 18.521], [1.178, 6.764, 14.526], [8.825, 8.888, 11.816], [4.925, 7.351, 16.315], [6.378, 10.064, 12.047], [0.601, 6.852, 17.533], [7.927, 5.316, 14.608], [6.341, 6.519, 15.402], [9.389, 9.867, 16.441], [5.754, 5.938, 11.496], [8.269, 6.114, 18.179], [7.67, 10.482, 15.845], [6.221, 4.86, 13.08], [2.86, 0.927, 20.083], [6.733, 8.577, 19.728], [3.149, 6.465, 16.567], [5.428, 1.216, 14.583], [9.272, 5.001, 15.982]]}, "run_times": ["melt and quench of 2 cells with the learned potential PET-MAD, 64 runs (169 atoms): 3,575 to 5,745 s each on 4 vCPUs (AMD EPYC).", "r²SCAN relaxation, 128 runs (169 atoms): 101 to 1,097 s each on 16 vCPUs (AMD EPYC, Intel Xeon).", "HSE06 single point, 4 runs (169 atoms): 649 to 826 s each on 16 vCPUs (AMD EPYC, Intel Xeon)."]}